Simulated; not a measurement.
{"material": "amorphous Y₀.₉Sc₀.₁O₁.₅ on 4H-SiC", "family": "amorphous insulators on GaN and silicon carbide", "design": {"channel": "4H-SiC", "host": "Y", "guest": "Sc", "share": 0.1, "nitrogen": 0}, "what": "one periodic stack of partly crystallised Y₀.₉Sc₀.₁O₁.₅ and 4H-SiC(0001), with two interfaces", "formula": "Sc4Y34C120H24O69Si120", "method": "Quenched from the melt with the learned potential PET-MAD, and partly relaxed in r²SCAN with the channel's inner planes held. The barriers use this stack's line-up, HSE06 edges for the channel, and dielectric-dependent PBE0 edges for the vibrating glass. The channel is two mirrored halves, whose backs are capped with hydrogen and face each other across a gap.", "check_against_measurements": {"summary": "Barriers for holes were compared with 18 photoemission values from three groups, mostly of simple oxides on GaN. A change of insulator within one group's values was 0.63 eV off, against 1.03 eV for predicting no change, but among the metal oxides alone it was hardly better than predicting no change. Barriers for electrons failed the same check (1.6 eV off, no better than no change), and oxynitrides, the interface's own dipole and the other properties are unchecked.", "properties": {"barrier for holes": {"bar": "missed, with an error in a change of 0.63 eV, where 0.5 was allowed and predicting no change gives 1.03", "least_change_taken_as_resolved": "0.65 eV"}}, "failed": {"barrier for electrons": "an error in a change of 1.63 eV, against a bar of 0.50 and 1.60 for predicting no change"}}, "known_limit": "Against 12 measured cases on GaN and SiC, ten of this method's conduction edges were within about 0.8 eV, as often high as low. MgO's was about 3 eV too low, and that of an oxide of Al and Ti 1.5 eV too high. So a change in the barrier for electrons between insulators was no better than predicting none.", "caveats": ["By our own rule, a cell is partly crystallised if its cations' strongest Bragg peak is over half a perfect crystal's. Glassy ones have 0.15 to 0.4 of it, and some lie between.", "The hybrid's gaps of these glasses can miss those of real films by about 2 eV either way. Silica's is 9.9 eV against a measured 8.9 (Afanas'ev and Stesmans, 2000), and MgO's barriers on GaN are 2.3 eV for holes and 0.1 for electrons, against a measured 1.2 and 2.8 (Supardan and colleagues, 2019)."], "quench_ps": 13.8, "partly_crystallised": true, "strongest_bragg_peak_of_the_cations": 0.537, "barriers_ev": {"electrons": -0.405, "holes": 2.921}, "r2scan_gap_at_one_k_point_ev": 1.791, "largest_force_left_ev_angstrom": 0.03, "structure_from_learned_potential": {"lattice_angstrom": [[9.228, 5.328, 0.0], [-9.228, 5.328, 0.0], [0.0, 0.0, 47.65]], "sites_fractional": [["Si", 0.0004, 0.5034, 0.5754], ["Si", 0.164, 0.8409, 0.5739], ["Si", 0.9924, 0.0, 0.5751], ["Si", 0.1707, 0.3394, 0.5765], ["Si", 0.3339, 0.6688, 0.5752], ["Si", 0.3291, 0.169, 0.5762], ["Si", 0.5018, 0.5075, 0.5765], ["Si", 0.6655, 0.8403, 0.5741], ["Si", 0.4975, 0.0061, 0.5758], ["Si", 0.6669, 0.3371, 0.5761], ["Si", 0.8331, 0.6688, 0.5757], ["Si", 0.8372, 0.1719, 0.5738], ["C", 0.1667, 0.6713, 0.5626], ["C", 0.333, 0.0055, 0.5618], ["C", 0.1636, 0.1691, 0.5629], ["C", 0.335, 0.5034, 0.5621], ["C", 0.4972, 0.838, 0.5622], ["C", 0.4989, 0.337, 0.5635], ["C", 0.6675, 0.6716, 0.5624], ["C", 0.8312, 0.0036, 0.5607], ["C", 0.6668, 0.1704, 0.5624], ["C", 0.8333, 0.5021, 0.5624], ["C", 0.9961, 0.8352, 0.5614], ["C", 0.0042, 0.3392, 0.5621], ["Si", 0.1666, 0.6672, 0.5226], ["Si", 0.3335, 0.0012, 0.5223], ["Si", 0.1662, 0.1672, 0.5229], ["Si", 0.3336, 0.5003, 0.5225], ["Si", 0.4993, 0.8342, 0.5224], ["Si", 0.4996, 0.334, 0.5231], ["Si", 0.6668, 0.6673, 0.5226], ["Si", 0.8331, 0.0004, 0.5218], ["Si", 0.6664, 0.1672, 0.5225], ["Si", 0.8332, 0.5002, 0.5226], ["Si", 0.9989, 0.8334, 0.5222], ["Si", 0.0012, 0.3345, 0.5224], ["C", 0.1667, 0.5, 0.5092], ["C", 0.3333, 0.8333, 0.5092], ["C", 0.1667, 1.0, 0.5092], ["C", 0.3333, 0.3333, 0.5092], ["C", 0.5, 0.6667, 0.5092], ["C", 0.5, 0.1667, 0.5092], ["C", 0.6667, 0.5, 0.5092], ["C", 0.8333, 0.8333, 0.5092], ["C", 0.6667, 1.0, 0.5092], ["C", 0.8333, 0.3333, 0.5092], ["C", 0.0, 0.6667, 0.5092], ["C", 0.0, 0.1667, 0.5092], ["Si", 0.1667, 0.5, 0.4694], ["Si", 0.3333, 0.8333, 0.4694], ["Si", 0.1667, 1.0, 0.4694], ["Si", 0.3333, 0.3333, 0.4694], ["Si", 0.5, 0.6667, 0.4694], ["Si", 0.5, 0.1667, 0.4694], ["Si", 0.6667, 0.5, 0.4694], ["Si", 0.8333, 0.8333, 0.4694], ["Si", 0.6667, 1.0, 0.4694], ["Si", 0.8333, 0.3333, 0.4694], ["Si", 0.0, 0.6667, 0.4694], ["Si", 0.0, 0.1667, 0.4694], ["C", 0.1667, 0.6667, 0.4562], ["C", 0.3333, 0.0, 0.4562], ["C", 0.1667, 0.1667, 0.4562], ["C", 0.3333, 0.5, 0.4562], ["C", 0.5, 0.8333, 0.4562], ["C", 0.5, 0.3333, 0.4562], ["C", 0.6667, 0.6667, 0.4562], ["C", 0.8333, 0.0, 0.4562], ["C", 0.6667, 0.1667, 0.4562], ["C", 0.8333, 0.5, 0.4562], ["C", 0.0, 0.8333, 0.4562], ["C", 0.0, 0.3333, 0.4562], ["Si", 0.1667, 0.6667, 0.4166], ["Si", 0.3333, 0.0, 0.4166], ["Si", 0.1667, 0.1667, 0.4166], ["Si", 0.3333, 0.5, 0.4166], ["Si", 0.5, 0.8333, 0.4166], ["Si", 0.5, 0.3333, 0.4166], ["Si", 0.6667, 0.6667, 0.4166], ["Si", 0.8333, 0.0, 0.4166], ["Si", 0.6667, 0.1667, 0.4166], ["Si", 0.8333, 0.5, 0.4166], ["Si", 0.0, 0.8333, 0.4166], ["Si", 0.0, 0.3333, 0.4166], ["C", 1.0, 0.5, 0.4035], ["C", 0.1667, 0.8333, 0.4035], ["C", 0.0, 0.0, 0.4035], ["C", 0.1667, 0.3333, 0.4035], ["C", 0.3333, 0.6667, 0.4035], ["C", 0.3333, 0.1667, 0.4035], ["C", 0.5, 0.5, 0.4035], ["C", 0.6667, 0.8333, 0.4035], ["C", 0.5, 1.0, 0.4035], ["C", 0.6667, 0.3333, 0.4035], ["C", 0.8333, 0.6667, 0.4035], ["C", 0.8333, 0.1667, 0.4035], ["Si", 1.0, 0.5, 0.3637], ["Si", 0.1667, 0.8333, 0.3637], ["Si", 0.0, 0.0, 0.3637], ["Si", 0.1667, 0.3333, 0.3637], ["Si", 0.3333, 0.6667, 0.3637], ["Si", 0.3333, 0.1667, 0.3637], ["Si", 0.5, 0.5, 0.3637], ["Si", 0.6667, 0.8333, 0.3637], ["Si", 0.5, 1.0, 0.3637], ["Si", 0.6667, 0.3333, 0.3637], ["Si", 0.8333, 0.6667, 0.3637], ["Si", 0.8333, 0.1667, 0.3637], ["C", 0.1667, 0.6667, 0.3505], ["C", 0.3333, 0.0, 0.3505], ["C", 0.1667, 0.1667, 0.3505], ["C", 0.3333, 0.5, 0.3505], ["C", 0.5, 0.8333, 0.3505], ["C", 0.5, 0.3333, 0.3505], ["C", 0.6667, 0.6667, 0.3505], ["C", 0.8333, 0.0, 0.3505], ["C", 0.6667, 0.1667, 0.3505], ["C", 0.8333, 0.5, 0.3505], ["C", 0.0, 0.8333, 0.3505], ["C", 0.0, 0.3333, 0.3505], ["H", 0.1667, 0.6667, 0.3281], ["H", 0.3333, 0.0, 0.3281], ["H", 0.1667, 0.1667, 0.3281], ["H", 0.3333, 0.5, 0.3281], ["H", 0.5, 0.8333, 0.3281], ["H", 0.5, 0.3333, 0.3281], ["H", 0.6667, 0.6667, 0.3281], ["H", 0.8333, 0.0, 0.3281], ["H", 0.6667, 0.1667, 0.3281], ["H", 0.8333, 0.5, 0.3281], ["H", 0.0, 0.8333, 0.3281], ["H", 0.0, 0.3333, 0.3281], ["Si", 0.005, 0.5009, 0.0], ["Si", 0.1695, 0.8361, 0.9987], ["Si", 0.0015, 0.0022, 0.9988], ["Si", 0.1656, 0.3317, 0.9999], ["Si", 0.3405, 0.6679, 0.9997], ["Si", 0.3371, 0.1704, 0.9984], ["Si", 0.5094, 0.5028, 0.0006], ["Si", 0.6708, 0.8318, 0.0], ["Si", 0.5044, 0.9985, 0.9989], ["Si", 0.6655, 0.3304, 0.0007], ["Si", 0.8362, 0.6637, 0.0014], ["Si", 0.8331, 0.1694, 0.9994], ["C", 0.1715, 0.6688, 0.0124], ["C", 0.3367, 0.0016, 0.0118], ["C", 0.1683, 0.1663, 0.0125], ["C", 0.3361, 0.4993, 0.0125], ["C", 0.5042, 0.833, 0.013], ["C", 0.5017, 0.3334, 0.0138], ["C", 0.6725, 0.6685, 0.0143], ["C", 0.8354, 0.0021, 0.0126], ["C", 0.6666, 0.1652, 0.0134], ["C", 0.8363, 0.4971, 0.0134], ["C", 0.0027, 0.8353, 0.0125], ["C", 0.0014, 0.3343, 0.0133], ["Si", 0.1677, 0.6672, 0.0525], ["Si", 0.334, 0.0005, 0.052], ["Si", 0.167, 0.1664, 0.0524], ["Si", 0.3336, 0.4998, 0.0525], ["Si", 0.5007, 0.8334, 0.0527], ["Si", 0.4999, 0.3329, 0.0529], ["Si", 0.6676, 0.6671, 0.0532], ["Si", 0.8338, 0.0004, 0.0524], ["Si", 0.6663, 0.1661, 0.0528], ["Si", 0.8338, 0.4992, 0.053], ["Si", 0.0008, 0.8343, 0.0525], ["Si", 0.0001, 0.3335, 0.0528], ["C", 0.1667, 0.5, 0.0659], ["C", 0.3333, 0.8333, 0.0659], ["C", 0.1667, 1.0, 0.0659], ["C", 0.3333, 0.3333, 0.0659], ["C", 0.5, 0.6667, 0.0659], ["C", 0.5, 0.1667, 0.0659], ["C", 0.6667, 0.5, 0.0659], ["C", 0.8333, 0.8333, 0.0659], ["C", 0.6667, 1.0, 0.0659], ["C", 0.8333, 0.3333, 0.0659], ["C", 0.0, 0.6667, 0.0659], ["C", 0.0, 0.1667, 0.0659], ["Si", 0.1667, 0.5, 0.1057], ["Si", 0.3333, 0.8333, 0.1057], ["Si", 0.1667, 1.0, 0.1057], ["Si", 0.3333, 0.3333, 0.1057], ["Si", 0.5, 0.6667, 0.1057], ["Si", 0.5, 0.1667, 0.1057], ["Si", 0.6667, 0.5, 0.1057], ["Si", 0.8333, 0.8333, 0.1057], ["Si", 0.6667, 1.0, 0.1057], ["Si", 0.8333, 0.3333, 0.1057], ["Si", 0.0, 0.6667, 0.1057], ["Si", 0.0, 0.1667, 0.1057], ["C", 0.1667, 0.6667, 0.1189], ["C", 0.3333, 0.0, 0.1189], ["C", 0.1667, 0.1667, 0.1189], ["C", 0.3333, 0.5, 0.1189], ["C", 0.5, 0.8333, 0.1189], ["C", 0.5, 0.3333, 0.1189], ["C", 0.6667, 0.6667, 0.1189], ["C", 0.8333, 0.0, 0.1189], ["C", 0.6667, 0.1667, 0.1189], ["C", 0.8333, 0.5, 0.1189], ["C", 0.0, 0.8333, 0.1189], ["C", 0.0, 0.3333, 0.1189], ["Si", 0.1667, 0.6667, 0.1585], ["Si", 0.3333, 0.0, 0.1585], ["Si", 0.1667, 0.1667, 0.1585], ["Si", 0.3333, 0.5, 0.1585], ["Si", 0.5, 0.8333, 0.1585], ["Si", 0.5, 0.3333, 0.1585], ["Si", 0.6667, 0.6667, 0.1585], ["Si", 0.8333, 0.0, 0.1585], ["Si", 0.6667, 0.1667, 0.1585], ["Si", 0.8333, 0.5, 0.1585], ["Si", 0.0, 0.8333, 0.1585], ["Si", 0.0, 0.3333, 0.1585], ["C", 1.0, 0.5, 0.1716], ["C", 0.1667, 0.8333, 0.1716], ["C", 0.0, 0.0, 0.1716], ["C", 0.1667, 0.3333, 0.1716], ["C", 0.3333, 0.6667, 0.1716], ["C", 0.3333, 0.1667, 0.1716], ["C", 0.5, 0.5, 0.1716], ["C", 0.6667, 0.8333, 0.1716], ["C", 0.5, 1.0, 0.1716], ["C", 0.6667, 0.3333, 0.1716], ["C", 0.8333, 0.6667, 0.1716], ["C", 0.8333, 0.1667, 0.1716], ["Si", 1.0, 0.5, 0.2114], ["Si", 0.1667, 0.8333, 0.2114], ["Si", 0.0, 0.0, 0.2114], ["Si", 0.1667, 0.3333, 0.2114], ["Si", 0.3333, 0.6667, 0.2114], ["Si", 0.3333, 0.1667, 0.2114], ["Si", 0.5, 0.5, 0.2114], ["Si", 0.6667, 0.8333, 0.2114], ["Si", 0.5, 1.0, 0.2114], ["Si", 0.6667, 0.3333, 0.2114], ["Si", 0.8333, 0.6667, 0.2114], ["Si", 0.8333, 0.1667, 0.2114], ["C", 0.1667, 0.6667, 0.2246], ["C", 0.3333, 0.0, 0.2246], ["C", 0.1667, 0.1667, 0.2246], ["C", 0.3333, 0.5, 0.2246], ["C", 0.5, 0.8333, 0.2246], ["C", 0.5, 0.3333, 0.2246], ["C", 0.6667, 0.6667, 0.2246], ["C", 0.8333, 0.0, 0.2246], ["C", 0.6667, 0.1667, 0.2246], ["C", 0.8333, 0.5, 0.2246], ["C", 0.0, 0.8333, 0.2246], ["C", 0.0, 0.3333, 0.2246], ["H", 0.1667, 0.6667, 0.2471], ["H", 0.3333, 0.0, 0.2471], ["H", 0.1667, 0.1667, 0.2471], ["H", 0.3333, 0.5, 0.2471], ["H", 0.5, 0.8333, 0.2471], ["H", 0.5, 0.3333, 0.2471], ["H", 0.6667, 0.6667, 0.2471], ["H", 0.8333, 0.0, 0.2471], ["H", 0.6667, 0.1667, 0.2471], ["H", 0.8333, 0.5, 0.2471], ["H", 0.0, 0.8333, 0.2471], ["H", 0.0, 0.3333, 0.2471], ["O", 0.9931, 0.0029, 0.9638], ["O", 0.7947, 0.2307, 0.6601], ["Y", 0.7185, 0.2373, 0.7028], ["O", 0.2732, 0.3709, 0.783], ["O", 0.1948, 0.4067, 0.6697], ["O", 0.6782, 0.605, 0.8517], ["Y", 0.7279, 0.533, 0.7646], ["O", 0.4201, 0.9424, 0.9102], ["Y", 0.4972, 0.1547, 0.9356], ["O", 0.1831, 0.3544, 0.6112], ["O", 0.3096, 0.1681, 0.6698], ["O", 0.3465, 0.1846, 0.9643], ["O", 0.4222, 0.6084, 0.9112], ["Y", 0.8261, 0.4998, 0.6429], ["O", 0.7897, 0.8133, 0.7382], ["O", 0.9163, 0.7223, 0.7843], ["O", 0.4987, 0.0204, 0.6106], ["Y", 0.1247, 0.0018, 0.6388], ["O", 0.5209, 0.4897, 0.7411], ["O", 0.0432, 0.7293, 0.8493], ["O", 0.3481, 0.6729, 0.9646], ["O", 0.9551, 0.1099, 0.7813], ["O", 0.6617, 0.3248, 0.9664], ["Y", 0.1795, 0.587, 0.6973], ["Y", 0.4764, 0.1562, 0.8184], ["O", 0.0154, 0.0756, 0.6719], ["O", 0.5145, 0.5645, 0.6667], ["O", 0.3415, 0.9258, 0.8374], ["O", 0.4244, 0.3004, 0.9103], ["O", 0.7593, 0.4363, 0.7282], ["Y", 0.4641, 0.8226, 0.8179], ["O", 0.1676, 0.8575, 0.666], ["Y", 0.2474, 0.196, 0.8806], ["Y", 0.8266, 0.4791, 0.939], ["Y", 0.2353, 0.8489, 0.8798], ["O", 0.5137, 0.9944, 0.9646], ["O", 0.1553, 0.6393, 0.9035], ["Y", 0.6773, 0.0298, 0.6352], ["O", 0.9733, 0.988, 0.6088], ["Sc", 0.1871, 0.6798, 0.945], ["Y", 0.3956, 0.5842, 0.7622], ["O", 0.3535, 0.7579, 0.7789], ["O", 0.1895, 0.1865, 0.729], ["O", 0.985, 0.941, 0.8256], ["Y", 0.8228, 0.8673, 0.7825], ["O", 0.5705, 0.0409, 0.7962], ["Y", 0.4934, 0.2005, 0.6408], ["Y", 0.9689, 0.1609, 0.9363], ["Y", 0.2497, 0.517, 0.8808], ["O", 0.8283, 0.659, 0.6102], ["Y", 0.1127, 0.8406, 0.8103], ["O", 0.0032, 0.5054, 0.6103], ["O", 0.2208, 0.3252, 0.8477], ["O", 0.4626, 0.291, 0.8522], ["Sc", 0.3566, 0.5245, 0.6394], ["O", 0.6675, 0.3392, 0.6108], ["O", 0.8368, 0.651, 0.9672], ["O", 0.673, 0.8225, 0.9657], ["O", 0.3196, 0.1606, 0.6108], ["Y", 0.0635, 0.2762, 0.7493], ["O", 0.6398, 0.3595, 0.6727], ["O", 0.1547, 0.324, 0.9656], ["O", 0.2102, 0.4946, 0.7344], ["O", 0.8355, 0.1822, 0.9655], ["O", 0.3323, 0.662, 0.6097], ["Y", 0.1266, 0.1751, 0.8121], ["O", 0.7856, 0.9525, 0.9156], ["Y", 0.6456, 0.5311, 0.6981], ["O", 0.559, 0.3665, 0.7925], ["O", 0.6937, 0.3157, 0.909], ["Y", 0.3519, 0.4133, 0.9397], ["Y", 0.6942, 0.7164, 0.6386], ["O", 0.1551, 0.3038, 0.9065], ["Y", 0.8949, 0.7876, 0.8647], ["O", 0.6374, 0.9876, 0.7204], ["Sc", 0.187, 0.2369, 0.6883], ["Y", 0.8364, 0.9769, 0.7054], ["Y", 0.6209, 0.4376, 0.8851], ["Y", 0.4826, 0.5004, 0.8272], ["O", 0.8132, 0.6654, 0.6689], ["O", 0.527, 0.5128, 0.9671], ["O", 0.8502, 0.1759, 0.6079], ["Y", 0.839, 0.8091, 0.9387], ["O", 0.4497, 0.1243, 0.7348], ["O", 0.6845, 0.8866, 0.6689], ["O", 0.6637, 0.8539, 0.6083], ["O", 0.1589, 0.8545, 0.6079], ["O", 0.5856, 0.7019, 0.7953], ["Sc", 0.5001, 0.86, 0.6881], ["Y", 0.5421, 0.8445, 0.9312], ["O", 0.0248, 0.5312, 0.6635], ["O", 0.9155, 0.2139, 0.7155], ["Y", 0.0049, 0.3277, 0.6403], ["O", 0.0151, 0.5108, 0.9647], ["O", 0.3889, 0.6334, 0.8451], ["Y", 0.3818, 0.2588, 0.7581], ["O", 0.8104, 0.6394, 0.9071], ["O", 0.3454, 0.6968, 0.6648], ["O", 0.1125, 0.9616, 0.8874], ["O", 0.5071, 0.5253, 0.611], ["Y", 0.3035, 0.9979, 0.6983], ["O", 0.2701, 0.0899, 0.7958], ["Y", 0.4849, 0.9593, 0.7536], ["O", 0.3333, 0.8158, 0.716], ["O", 0.1654, 0.8287, 0.9642], ["O", 0.5012, 0.0369, 0.6729], ["Y", 0.1891, 0.7144, 0.6353]]}, "structure_after_r2scan": {"lattice_angstrom": [[9.228, 5.328, 0.0], [-9.228, 5.328, 0.0], [0.0, 0.0, 47.65]], "sites_fractional": [["Si", 0.9976, 0.4996, 0.575], ["Si", 0.163, 0.8368, 0.5738], ["Si", 0.9924, 0.9991, 0.5749], ["Si", 0.168, 0.3352, 0.5758], ["Si", 0.3328, 0.6651, 0.5752], ["Si", 0.327, 0.1651, 0.576], ["Si", 0.4989, 0.5027, 0.576], ["Si", 0.6649, 0.8357, 0.574], ["Si", 0.4962, 0.0024, 0.5755], ["Si", 0.6642, 0.3332, 0.576], ["Si", 0.8316, 0.6663, 0.5759], ["Si", 0.8327, 0.167, 0.5734], ["C", 0.1653, 0.6677, 0.5627], ["C", 0.3314, 0.002, 0.5618], ["C", 0.163, 0.1667, 0.5625], ["C", 0.333, 0.5002, 0.5619], ["C", 0.4967, 0.8348, 0.5624], ["C", 0.497, 0.3335, 0.5634], ["C", 0.6658, 0.6677, 0.5624], ["C", 0.8299, 0.0004, 0.5607], ["C", 0.6644, 0.1676, 0.5621], ["C", 0.831, 0.4994, 0.5625], ["C", 0.9954, 0.833, 0.5617], ["C", 0.0009, 0.3352, 0.5621], ["Si", 0.1665, 0.6666, 0.5225], ["Si", 0.3333, 0.0006, 0.5223], ["Si", 0.1661, 0.1668, 0.5226], ["Si", 0.3333, 0.4998, 0.5224], ["Si", 0.4992, 0.8337, 0.5225], ["Si", 0.4993, 0.3332, 0.523], ["Si", 0.6667, 0.6667, 0.5225], ["Si", 0.8328, 0.9998, 0.5218], ["Si", 0.6659, 0.1668, 0.5224], ["Si", 0.8328, 0.4997, 0.5226], ["Si", 0.9986, 0.833, 0.5223], ["Si", 0.0006, 0.3338, 0.5223], ["C", 0.1667, 0.5, 0.5092], ["C", 0.3333, 0.8333, 0.5092], ["C", 0.1667, 1.0, 0.5092], ["C", 0.3333, 0.3333, 0.5092], ["C", 0.5, 0.6667, 0.5092], ["C", 0.5, 0.1667, 0.5092], ["C", 0.6667, 0.5, 0.5092], ["C", 0.8333, 0.8333, 0.5092], ["C", 0.6667, 1.0, 0.5092], ["C", 0.8333, 0.3333, 0.5092], ["C", 0.0, 0.6667, 0.5092], ["C", 0.0, 0.1667, 0.5092], ["Si", 0.1667, 0.5, 0.4694], ["Si", 0.3333, 0.8333, 0.4694], ["Si", 0.1667, 1.0, 0.4694], ["Si", 0.3333, 0.3333, 0.4694], ["Si", 0.5, 0.6667, 0.4694], ["Si", 0.5, 0.1667, 0.4694], ["Si", 0.6667, 0.5, 0.4694], ["Si", 0.8333, 0.8333, 0.4694], ["Si", 0.6667, 1.0, 0.4694], ["Si", 0.8333, 0.3333, 0.4694], ["Si", 0.0, 0.6667, 0.4694], ["Si", 0.0, 0.1667, 0.4694], ["C", 0.1667, 0.6667, 0.4562], ["C", 0.3333, 0.0, 0.4562], ["C", 0.1667, 0.1667, 0.4562], ["C", 0.3333, 0.5, 0.4562], ["C", 0.5, 0.8333, 0.4562], ["C", 0.5, 0.3333, 0.4562], ["C", 0.6667, 0.6667, 0.4562], ["C", 0.8333, 0.0, 0.4562], ["C", 0.6667, 0.1667, 0.4562], ["C", 0.8333, 0.5, 0.4562], ["C", 0.0, 0.8333, 0.4562], ["C", 0.0, 0.3333, 0.4562], ["Si", 0.1667, 0.6667, 0.4166], ["Si", 0.3333, 0.0, 0.4166], ["Si", 0.1667, 0.1667, 0.4166], ["Si", 0.3333, 0.5, 0.4166], ["Si", 0.5, 0.8333, 0.4166], ["Si", 0.5, 0.3333, 0.4166], ["Si", 0.6667, 0.6667, 0.4166], ["Si", 0.8333, 0.0, 0.4166], ["Si", 0.6667, 0.1667, 0.4166], ["Si", 0.8333, 0.5, 0.4166], ["Si", 0.0, 0.8333, 0.4166], ["Si", 0.0, 0.3333, 0.4166], ["C", 1.0, 0.5, 0.4035], ["C", 0.1667, 0.8333, 0.4035], ["C", 0.0, 0.0, 0.4035], ["C", 0.1667, 0.3333, 0.4035], ["C", 0.3333, 0.6667, 0.4035], ["C", 0.3333, 0.1667, 0.4035], ["C", 0.5, 0.5, 0.4035], ["C", 0.6667, 0.8333, 0.4035], ["C", 0.5, 1.0, 0.4035], ["C", 0.6667, 0.3333, 0.4035], ["C", 0.8333, 0.6667, 0.4035], ["C", 0.8333, 0.1667, 0.4035], ["Si", 1.0, 0.5, 0.3637], ["Si", 0.1667, 0.8333, 0.3637], ["Si", 0.0, 0.0, 0.3637], ["Si", 0.1667, 0.3333, 0.3637], ["Si", 0.3333, 0.6667, 0.3637], ["Si", 0.3333, 0.1667, 0.3637], ["Si", 0.5, 0.5, 0.3637], ["Si", 0.6667, 0.8333, 0.3637], ["Si", 0.5, 1.0, 0.3637], ["Si", 0.6667, 0.3333, 0.3637], ["Si", 0.8333, 0.6667, 0.3637], ["Si", 0.8333, 0.1667, 0.3637], ["C", 0.1667, 0.6667, 0.3505], ["C", 0.3333, 0.0, 0.3505], ["C", 0.1667, 0.1667, 0.3505], ["C", 0.3333, 0.5, 0.3505], ["C", 0.5, 0.8333, 0.3505], ["C", 0.5, 0.3333, 0.3505], ["C", 0.6667, 0.6667, 0.3505], ["C", 0.8333, 0.0, 0.3505], ["C", 0.6667, 0.1667, 0.3505], ["C", 0.8333, 0.5, 0.3505], ["C", 0.0, 0.8333, 0.3505], ["C", 0.0, 0.3333, 0.3505], ["H", 0.1667, 0.6667, 0.3281], ["H", 0.3333, 0.0, 0.3281], ["H", 0.1667, 0.1667, 0.3281], ["H", 0.3333, 0.5, 0.3281], ["H", 0.5, 0.8333, 0.3281], ["H", 0.5, 0.3333, 0.3281], ["H", 0.6667, 0.6667, 0.3281], ["H", 0.8333, 0.0, 0.3281], ["H", 0.6667, 0.1667, 0.3281], ["H", 0.8333, 0.5, 0.3281], ["H", 0.0, 0.8333, 0.3281], ["H", 0.0, 0.3333, 0.3281], ["Si", 0.006, 0.5011, 1.0], ["Si", 0.1683, 0.8345, 0.9989], ["Si", 0.9996, 0.9989, 0.999], ["Si", 0.1641, 0.3296, 0.9999], ["Si", 0.3386, 0.667, 0.0001], ["Si", 0.3359, 0.169, 0.9988], ["Si", 0.5077, 0.5021, 0.0005], ["Si", 0.6696, 0.8302, 0.0006], ["Si", 0.5042, 0.9968, 0.9996], ["Si", 0.6641, 0.3289, 0.001], ["Si", 0.835, 0.6609, 0.0013], ["Si", 0.8326, 0.1689, 0.9996], ["C", 0.1708, 0.6684, 0.0127], ["C", 0.3362, 0.0005, 0.0117], ["C", 0.1668, 0.1642, 0.0124], ["C", 0.3346, 0.498, 0.0123], ["C", 0.5033, 0.8315, 0.0133], ["C", 0.5007, 0.3329, 0.0137], ["C", 0.6716, 0.6666, 0.0142], ["C", 0.8347, 0.0012, 0.0125], ["C", 0.6662, 0.1643, 0.0135], ["C", 0.8357, 0.4954, 0.0132], ["C", 0.0012, 0.8329, 0.0124], ["C", 0.0012, 0.3337, 0.0131], ["Si", 0.1674, 0.667, 0.0526], ["Si", 0.3339, 0.0003, 0.0521], ["Si", 0.1666, 0.1659, 0.0524], ["Si", 0.3333, 0.4994, 0.0525], ["Si", 0.5005, 0.8331, 0.0529], ["Si", 0.4998, 0.3329, 0.0529], ["Si", 0.6675, 0.6667, 0.0532], ["Si", 0.8336, 0.0003, 0.0525], ["Si", 0.6663, 0.1659, 0.0529], ["Si", 0.8337, 0.4987, 0.0529], ["Si", 0.0004, 0.8338, 0.0525], ["Si", 0.0, 0.3335, 0.0527], ["C", 0.1667, 0.5, 0.0659], ["C", 0.3333, 0.8333, 0.0659], ["C", 0.1667, 1.0, 0.0659], ["C", 0.3333, 0.3333, 0.0659], ["C", 0.5, 0.6667, 0.0659], ["C", 0.5, 0.1667, 0.0659], ["C", 0.6667, 0.5, 0.0659], ["C", 0.8333, 0.8333, 0.0659], ["C", 0.6667, 1.0, 0.0659], ["C", 0.8333, 0.3333, 0.0659], ["C", 0.0, 0.6667, 0.0659], ["C", 0.0, 0.1667, 0.0659], ["Si", 0.1667, 0.5, 0.1057], ["Si", 0.3333, 0.8333, 0.1057], ["Si", 0.1667, 1.0, 0.1057], ["Si", 0.3333, 0.3333, 0.1057], ["Si", 0.5, 0.6667, 0.1057], ["Si", 0.5, 0.1667, 0.1057], ["Si", 0.6667, 0.5, 0.1057], ["Si", 0.8333, 0.8333, 0.1057], ["Si", 0.6667, 1.0, 0.1057], ["Si", 0.8333, 0.3333, 0.1057], ["Si", 0.0, 0.6667, 0.1057], ["Si", 0.0, 0.1667, 0.1057], ["C", 0.1667, 0.6667, 0.1189], ["C", 0.3333, 0.0, 0.1189], ["C", 0.1667, 0.1667, 0.1189], ["C", 0.3333, 0.5, 0.1189], ["C", 0.5, 0.8333, 0.1189], ["C", 0.5, 0.3333, 0.1189], ["C", 0.6667, 0.6667, 0.1189], ["C", 0.8333, 0.0, 0.1189], ["C", 0.6667, 0.1667, 0.1189], ["C", 0.8333, 0.5, 0.1189], ["C", 0.0, 0.8333, 0.1189], ["C", 0.0, 0.3333, 0.1189], ["Si", 0.1667, 0.6667, 0.1585], ["Si", 0.3333, 0.0, 0.1585], ["Si", 0.1667, 0.1667, 0.1585], ["Si", 0.3333, 0.5, 0.1585], ["Si", 0.5, 0.8333, 0.1585], ["Si", 0.5, 0.3333, 0.1585], ["Si", 0.6667, 0.6667, 0.1585], ["Si", 0.8333, 0.0, 0.1585], ["Si", 0.6667, 0.1667, 0.1585], ["Si", 0.8333, 0.5, 0.1585], ["Si", 0.0, 0.8333, 0.1585], ["Si", 0.0, 0.3333, 0.1585], ["C", 1.0, 0.5, 0.1716], ["C", 0.1667, 0.8333, 0.1716], ["C", 0.0, 0.0, 0.1716], ["C", 0.1667, 0.3333, 0.1716], ["C", 0.3333, 0.6667, 0.1716], ["C", 0.3333, 0.1667, 0.1716], ["C", 0.5, 0.5, 0.1716], ["C", 0.6667, 0.8333, 0.1716], ["C", 0.5, 1.0, 0.1716], ["C", 0.6667, 0.3333, 0.1716], ["C", 0.8333, 0.6667, 0.1716], ["C", 0.8333, 0.1667, 0.1716], ["Si", 1.0, 0.5, 0.2114], ["Si", 0.1667, 0.8333, 0.2114], ["Si", 0.0, 0.0, 0.2114], ["Si", 0.1667, 0.3333, 0.2114], ["Si", 0.3333, 0.6667, 0.2114], ["Si", 0.3333, 0.1667, 0.2114], ["Si", 0.5, 0.5, 0.2114], ["Si", 0.6667, 0.8333, 0.2114], ["Si", 0.5, 1.0, 0.2114], ["Si", 0.6667, 0.3333, 0.2114], ["Si", 0.8333, 0.6667, 0.2114], ["Si", 0.8333, 0.1667, 0.2114], ["C", 0.1667, 0.6667, 0.2246], ["C", 0.3333, 0.0, 0.2246], ["C", 0.1667, 0.1667, 0.2246], ["C", 0.3333, 0.5, 0.2246], ["C", 0.5, 0.8333, 0.2246], ["C", 0.5, 0.3333, 0.2246], ["C", 0.6667, 0.6667, 0.2246], ["C", 0.8333, 0.0, 0.2246], ["C", 0.6667, 0.1667, 0.2246], ["C", 0.8333, 0.5, 0.2246], ["C", 0.0, 0.8333, 0.2246], ["C", 0.0, 0.3333, 0.2246], ["H", 0.1667, 0.6667, 0.2471], ["H", 0.3333, 0.0, 0.2471], ["H", 0.1667, 0.1667, 0.2471], ["H", 0.3333, 0.5, 0.2471], ["H", 0.5, 0.8333, 0.2471], ["H", 0.5, 0.3333, 0.2471], ["H", 0.6667, 0.6667, 0.2471], ["H", 0.8333, 0.0, 0.2471], ["H", 0.6667, 0.1667, 0.2471], ["H", 0.8333, 0.5, 0.2471], ["H", 0.0, 0.8333, 0.2471], ["H", 0.0, 0.3333, 0.2471], ["O", 0.9873, 0.9945, 0.9638], ["O", 0.7933, 0.1999, 0.6618], ["Y", 0.7054, 0.2057, 0.7023], ["O", 0.2518, 0.3349, 0.7829], ["O", 0.1767, 0.3772, 0.6689], ["O", 0.6603, 0.5761, 0.8519], ["Y", 0.7076, 0.4996, 0.7643], ["O", 0.3826, 0.9026, 0.9136], ["Y", 0.4919, 0.1443, 0.9375], ["O", 0.1769, 0.3466, 0.6106], ["O", 0.3004, 0.1503, 0.6702], ["O", 0.3445, 0.1835, 0.9644], ["O", 0.4064, 0.596, 0.9123], ["Y", 0.82, 0.4927, 0.6425], ["O", 0.7631, 0.7718, 0.7387], ["O", 0.8964, 0.6878, 0.7841], ["O", 0.4973, 0.014, 0.6105], ["Y", 0.1191, 0.9869, 0.638], ["O", 0.5006, 0.4524, 0.741], ["O", 0.0192, 0.6963, 0.8497], ["O", 0.3463, 0.6752, 0.9651], ["O", 0.9371, 0.0735, 0.7812], ["O", 0.6565, 0.3203, 0.9664], ["Y", 0.166, 0.5572, 0.6967], ["Y", 0.4573, 0.1197, 0.8184], ["O", 0.0027, 0.0346, 0.6739], ["O", 0.4971, 0.531, 0.6665], ["O", 0.3196, 0.8884, 0.837], ["O", 0.4237, 0.2886, 0.9099], ["O", 0.7408, 0.4009, 0.7287], ["Y", 0.4413, 0.784, 0.8174], ["O", 0.1575, 0.8377, 0.6655], ["Y", 0.2415, 0.175, 0.8814], ["Y", 0.8275, 0.4691, 0.9396], ["Y", 0.2135, 0.8193, 0.8797], ["O", 0.5143, 0.9908, 0.9651], ["O", 0.1313, 0.6124, 0.9033], ["Y", 0.6698, 0.0118, 0.635], ["O", 0.9774, 0.994, 0.6087], ["Sc", 0.1936, 0.6876, 0.9438], ["Y", 0.3766, 0.5474, 0.7618], ["O", 0.3328, 0.7191, 0.7783], ["O", 0.1745, 0.1522, 0.729], ["O", 0.9608, 0.9056, 0.825], ["Y", 0.8023, 0.8316, 0.7828], ["O", 0.5504, 0.0024, 0.7963], ["Y", 0.4859, 0.1857, 0.6402], ["Y", 0.9632, 0.1518, 0.9371], ["Y", 0.2359, 0.4973, 0.8827], ["O", 0.8262, 0.6568, 0.6106], ["Y", 0.0892, 0.8053, 0.8109], ["O", 0.9974, 0.4987, 0.6102], ["O", 0.2152, 0.2934, 0.8468], ["O", 0.455, 0.2569, 0.8526], ["Sc", 0.3432, 0.5016, 0.6386], ["O", 0.6624, 0.3321, 0.6109], ["O", 0.8357, 0.6449, 0.967], ["O", 0.6707, 0.8185, 0.9662], ["O", 0.3158, 0.1542, 0.6106], ["Y", 0.0468, 0.24, 0.7493], ["O", 0.6387, 0.3387, 0.672], ["O", 0.1516, 0.3178, 0.9654], ["O", 0.194, 0.4576, 0.7333], ["O", 0.8339, 0.1819, 0.9655], ["O", 0.3308, 0.6547, 0.6098], ["Y", 0.1069, 0.1396, 0.8125], ["O", 0.7777, 0.9411, 0.9154], ["Y", 0.6279, 0.4997, 0.6977], ["O", 0.5396, 0.3303, 0.7926], ["O", 0.6925, 0.2952, 0.9102], ["Y", 0.3483, 0.3977, 0.9404], ["Y", 0.6778, 0.6952, 0.6388], ["O", 0.1498, 0.2855, 0.9062], ["Y", 0.8746, 0.7601, 0.8655], ["O", 0.6191, 0.9546, 0.7205], ["Sc", 0.1671, 0.208, 0.6886], ["Y", 0.817, 0.9387, 0.7051], ["Y", 0.6188, 0.4097, 0.8847], ["Y", 0.4622, 0.4646, 0.8279], ["O", 0.7963, 0.6464, 0.67], ["O", 0.5227, 0.5119, 0.9668], ["O", 0.8365, 0.1667, 0.6076], ["Y", 0.8309, 0.7989, 0.9392], ["O", 0.4294, 0.0889, 0.7357], ["O", 0.6656, 0.8597, 0.6687], ["O", 0.6641, 0.8427, 0.6084], ["O", 0.1582, 0.845, 0.608], ["O", 0.5635, 0.6641, 0.7954], ["Sc", 0.483, 0.8377, 0.6877], ["Y", 0.5349, 0.8321, 0.9329], ["O", 0.0127, 0.5122, 0.6634], ["O", 0.8993, 0.1744, 0.7159], ["Y", 0.9937, 0.3151, 0.6386], ["O", 0.02, 0.5146, 0.9646], ["O", 0.3691, 0.6, 0.8453], ["Y", 0.3634, 0.2241, 0.7586], ["O", 0.8009, 0.6223, 0.9069], ["O", 0.3323, 0.6696, 0.6647], ["O", 0.0999, 0.9403, 0.8854], ["O", 0.5006, 0.5153, 0.6106], ["Y", 0.2852, 0.9754, 0.6982], ["O", 0.2492, 0.0553, 0.7965], ["Y", 0.4645, 0.923, 0.7532], ["O", 0.3148, 0.7881, 0.7156], ["O", 0.1647, 0.828, 0.9644], ["O", 0.4901, 0.0181, 0.6732], ["Y", 0.1823, 0.6988, 0.6349]]}, "definitions": "The barrier for holes is the channel's valence edge less the insulator's, and that for electrons is the insulator's conduction edge less the channel's. By our own rule, the glass's valence edge passes over one filled level for every 20 anions, which in oxides usually puts it 0.2 to 0.7 eV under the highest, and with nitrogen can put it further. Its conduction edge passes over up to as many empty levels that are spread over fewer than ten atoms.", "run_times": ["r²SCAN and HSE06 on the channel's crystal (8 atoms): 8 s on 16 vCPUs (Intel Xeon).", "melt, quench and vibrations of the glass with PET-MAD, 6 runs (100 atoms): 819 to 1,998 s each on 4 vCPUs (AMD EPYC, Intel Xeon).", "r²SCAN relaxation of the glass in the DFT code, 6 runs (100 atoms): 170 to 833 s each on 16 vCPUs (AMD EPYC, Intel Xeon).", "levels of the glass in the DFT code, once with HSE06 and twice with dielectric-dependent PBE0, 6 runs (100 atoms): 193 to 390 s each on 16 vCPUs (AMD EPYC).", "melt and quench of the insulator on the channel with PET-MAD, 10 runs (275 atoms): 743 to 4,496 s each on 16 vCPUs (AMD EPYC, Intel Xeon).", "r²SCAN relaxation of the stack in the DFT code, 10 runs (371 atoms): 189 to 1,110 s each on 16 vCPUs (AMD EPYC, Intel Xeon)."]}